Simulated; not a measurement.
{"formula": "RbInS2", "space_group": "I4/mcm", "property": "refractive index and optical absorption", "method": {"name": "r²SCAN+rVV10 by independent particles, moved to HSE06's gap, without excitons, local fields, phonons or spin–orbit coupling", "program": "dft", "known_error": "In our tests on 54 crystals with direct gaps over 1.2 eV, it missed the refractive index measured below the gap by 3% on average, while Abbe numbers were about a quarter too high, and absorption near the edge was often only half the measured."}, "notes": ["The onsets share the error of HSE06's gap. In our tests on 150 semiconductors to which it gave 1 to 4 eV, HSE06 missed the measured gap by 0.3 eV on average, and was up to about 1 eV too narrow in ionic ones.", "The remaining notes are on the crystal's structure and ground state.", "The gap in r²SCAN+rVV10 is typically 20 to 30% too narrow, by our tests."], "caution": "The crystal's structure or ground state is in some doubt; see the notes after the results.", "structure": {"cell": {"a": 7.966, "c": 6.753}, "sites": [["Rb", "4a", 0, 0, 0.25], ["In", "4b", 0, 0.5, 0.25], ["S", "8h", 0.1635, 0.6635, 0]], "relaxed_in": "r²SCAN+rVV10", "starting_structure": "a calculated one from the Materials Cloud three-dimensional crystals database, as copied in the data set Massive Atomic Diversity"}, "values": {"refractive_index_at_long_wavelengths": 2.16, "electronic_permittivity": 4.65, "refractive_index_at_589_nm": 2.25, "refractive_index_at_589_nm_by_polarisation": {"across c": 2.18, "along c": 2.38}, "birefringence_at_long_wavelengths": 0.177, "birefringence_at_589_nm": 0.197, "abbe_number": 16, "onset_of_direct_absorption_at_1_per_μm_eV": 3.31, "onset_above_band_gap_eV": 0.03, "onset_of_direct_absorption_at_10_per_μm_eV": 4.13, "direct_absorption_at_589_nm_per_μm": 0, "efficiency_of_an_ideal_solar_cell_0.5_μm_thick_by_direct_absorption_percent": 2.1}, "ground_state": {"method": "r²SCAN+rVV10", "program": "dft", "energy_above_hull_meV_per_atom": 24, "magnetic_order": "none"}, "notes_on_the_results": {"notes": ["Every transition is moved up by 0.57 eV, which makes the least direct gap 3.28 eV, as in HSE06. That is also its band gap.", "The transition across r²SCAN+rVV10's least direct gap, at Γ, is allowed: its Kane energy 2|p|²/m is 4.18 eV, as a mean over polarisations (6.3 across c and 0.00 along c). That is summed over the 2 transitions within about 0.03 eV of the lowest.", "Some polarisation reaches 1 per μm at 3.29 eV, and at 3.90 eV all of them do, a spread of 0.61 eV. By axis, it is first reached at 3.29 eV across c and 3.90 eV along c.", "Up to 10 eV, the mean ε₂, smoothed by 0.1 eV, has peaks of 5.4 at 5.3 eV, 7.1 at 6.4 eV, 7.9 at 7.4 eV and 6.6 at 8.1 eV.", "The remaining notes are on the crystal's structure and ground state.", "The crystal lies 24 meV per atom above another structure of this formula, a measured one (COD 1535651) in space group C2/c."]}, "run_times": {"this_property": ["HSE06 single point with band energies (8 atoms, 45 k-points, bands at 4 k-points): 10 s on 16 vCPUs (AMD EPYC).", "r²SCAN+rVV10 single point with independent-particle optics (8 atoms, 72 k-points, 36-point k-mesh for the optics, 73 bands, k·p interpolation between the k-points): 27 s on 4 vCPUs (AMD EPYC).", "r²SCAN+rVV10 single point with independent-particle optics (8 atoms, 72 k-points, 1 k-point for the optics, 18 empty bands): 13 s on 4 vCPUs (AMD EPYC).", "Together these used 5.3 vCPU-minutes."]}}